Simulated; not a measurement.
{"formula": "Cs3AcU2Se6", "space_group": "C2/m", "property": "Bader charges", "method": {"name": "r²SCAN+rVV10, with Bader's analysis of the density", "program": "our DFT code", "known_error": "In our tests on over 100 crystals, our DFT code's and VASP's mean charges of an element differed by 0.01 e in the median, and by about 0.3 e at most, in perchlorates, where our DFT code's match a calculation with all the electrons."}, "notes": ["A Bader charge is not an oxidation state: in a salt it's usually smaller, and in an alloy it also counts how the atoms share the space.", "Our own script averages the atoms' charges, and gives any maximum of the density on a bond between two like atoms of a non-metal or metalloid to those atoms.", "The values leave out spin–orbit coupling.", "The remaining notes are on the crystal's structure and ground state.", "A partly filled 5f shell has several states in r²SCAN, and a calculation can end in one that is up to 0.1 eV per atom above the lowest, with another gap and another ranking of the magnetic orders.", "The ground state's moments on uranium are the spins alone, without the orbital moments that spin–orbit coupling brings. The real moments on uranium, and their order, may be quite different, or they may vanish.", "r²SCAN puts the filled 5f levels of uranium too high and the empty ones too low, so the real gap may be much wider than r²SCAN's.", "r²SCAN+rVV10 can choose the wrong magnetic order, or give one to a crystal that really has none."], "structure": {"cell": {"a": 7.678, "b": 13.322, "c": 8.723, "beta": 107.15}, "sites": [["Cs", "2a", 0, 0, 0], ["Cs", "4g", 0, 0.3362, 0], ["Ac", "2d", 0, 0.5, 0.5], ["U", "4h", 0, 0.1668, 0.5], ["Se", "4i", 0.2179, 0, 0.6923], ["Se", "8j", 0.2378, 0.327, 0.694]], "relaxed_in": "r²SCAN+rVV10", "starting_structure": "a calculated one from the Alexandria database"}, "values": {"mean_charges_e": {"Cs": 0.77, "Ac": 1.98, "U": 1.85, "Se": -1.33}, "mean_basin_volumes_Å3": {"Cs": 39.0, "Ac": 26.2, "U": 23.4, "Se": 39.4}}, "ground_state": {"method": "r²SCAN+rVV10", "program": "our DFT code", "energy_above_hull_meV_per_atom": 7, "magnetic_order": "ferromagnetic"}, "run_times": {"this_property": ["Our DFT code, r²SCAN+rVV10 single point with Bader charges (12 atoms, 100 k-points, spin-polarised): 8.8 min on 16 vCPUs (Intel Xeon)."]}}